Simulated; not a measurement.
{"formula": "Y3ScSn2C", "space_group": "Immm", "property": "electric field gradients and quadrupole couplings", "method": {"name": "r²SCAN", "program": "dft", "known_error": "In our tests on 74 crystals, 83 quadrupole couplings of various elements lay typically 10% from the measured ones, and within 25% four times in five, though small ones can be far off."}, "notes": ["The gradients are for atoms at rest. Vzz is the tensor's principal value of largest size. A coupling is the size of eQVzz/h, for the isotope's tabulated quadrupole moment Q (Stone, IAEA, INDC(NDS)-0833, 2021). A site's number counts its element's sites in the structure's order.", "Spin–orbit coupling is left out, which can move the gradients at and beside Sn. In our tests it moved some heavy elements' by next to nothing, and Bi's in Bi₂Se₃ by over half."], "caution": "Some of these results are doubtful; see the notes after them.", "structure": {"cell": {"a": 4.559, "b": 4.758, "c": 15.879}, "sites": [["Y", "2a", 0, 0, 0], ["Y", "4j", 0.5, 0, 0.3408], ["Sc", "2c", 0.5, 0.5, 0], ["Sn", "4j", 0.5, 0, 0.1393], ["C", "2d", 0.5, 0, 0.5]], "relaxed_in": "r²SCAN", "starting_structure": "a calculated one from the Alexandria database"}, "values": {"sites": {"Y1": {"Vzz_1e21_V_per_m2": -21.9, "asymmetry": 0.05}, "Y2": {"Vzz_1e21_V_per_m2": -8.97, "asymmetry": 0.04}, "Sc": {"Vzz_1e21_V_per_m2": -11.2, "asymmetry": 0.02, "Vzz_axis": "along a (towards a neighbouring C)", "isotope": "45Sc", "quadrupole_coupling_size_MHz": 59.5, "highest_NQR_line_MHz": 12.7}, "Sn": {"Vzz_1e21_V_per_m2": 4.93, "asymmetry": 0.6}, "C": {"Vzz_1e21_V_per_m2": 0.9, "asymmetry": 0.12}}}, "ground_state": {"method": "r²SCAN", "program": "dft", "energy_above_hull_meV_per_atom": 12, "magnetic_order": "none"}, "notes_on_the_results": {"notes": ["At Y1, Y2, Sn and C, a coarser mesh of k-points may change the gradient by up to a quarter, or by 0.04 × 10²¹ V/m² where it is small.", "The remaining notes are on the crystal's structure and ground state.", "The ground state's bands, in r²SCAN, touch or overlap only slightly, and that functional can close a real gap."]}, "run_times": {"this_property": ["r²SCAN single point with electric field gradients, 2 runs (7 atoms): 9 s (1,125 k-points) and 17 s (2,688 k-points) on 16 vCPUs (AMD EPYC)."]}}